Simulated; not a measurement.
{"series": "F at the O vacancy of amorphous SiO₂ in a stack of SiO₂ on Si(001) (model 3), by its depth at interface 1, Si(001) under SiO₂", "what_changes": "its depth, and with it the local bonds and strain, which differ from site to site", "about": "These values are gathered from the members' own records, and the series may have further members that aren't given here. A pair of members is compared in the methods that have both. The methods disagree on it if two put it in opposite orders, each by more than any stated margin, and it's otherwise too close to tell if one is within that margin. Signs are counted likewise. A percentage is null where the mean size is within the margin. Agreement between methods doesn't show that they're right.", "quantities": [{"quantity": "the binding energy against the free atoms or radicals, in eV, with the Fermi level at mid-gap in Si", "methods_and_checks": ["Plane-wave PAW DFT, with waves that fade out about a cutoff of 510 eV and end at 561, the one k-point (¼, ¼, ¼) and 0.01 eV of Gaussian smearing. The meta-GGA r²SCAN and the screened hybrid HSE06 each relaxed all the atoms, at a fixed lattice. The learned potential PET-MAD proposed the forms. Each defect is in its lowest held charge, and a group such as OH is whole unless a note says otherwise. A layer's band edges are calculated apart, in the same functional on a k-mesh, and lined up by the potential at its inner atoms. They are the bulk material's, and lack a thin layer's confinement, though a monolayer's are those of the lone sheet. A crystal's have r²SCAN's shift from spin–orbit coupling, which nothing else has, and a glass's lie in the tails of its bands. Against 10 measured activation energies of H₂'s reaction with dangling bonds and of the H's loss, with zero-point terms, HSE06 was 0.35 eV off on average (16% of their size). That missed our marks, but beat predicting no change between like cases. The others' mean misses were: HISS 0.36 eV (17%), r²SCAN 0.39 eV (18%). At the Si and Ge of a channel, its barriers counted from H₂ in the gas were on average 0.33 eV too low (21%), and its energies to free an H atom 0.48 eV too high (18%). Some of the measured barriers count from H₂ dissolved in the oxide, which could move that first error by 0.1 eV (6%) either way. Those are all in Si, SiGe, SiC or SiO₂, and no other material's, passivant's or step's energy was checked. r²SCAN's anharmonic X–H stretches were on average 2.6% from 12 measured ones, some of them on free surfaces. That failed our check, as it did no better between like cases than predicting no change. Against 10 measured levels of dangling bonds at Si and SiC under SiO₂, HSE06 was 0.58 eV off on average (28% of the gap). That failed our check, as it did no better between like cases than predicting no change. On Si its +1/0 levels were on average 0.31 eV too low (28%), and its 0/−1 levels 0.13 eV too high (12%). On SiC those of a C adatom over a second-layer C, which may not be the measured centre, were 2.01 eV too high (62%). Against 46 measured levels of main-group defects in bulk crystals, placed in the middle of such stacks' channels, HSE06 gave a value for 43, and was 0.13 eV off on average (7% of the gap). That missed our marks, but beat predicting no change between like cases. Against 24 measured levels of transition metals placed likewise, HSE06 was 0.18 eV off on average (13% of the gap). That passed our check. Against 9 measured levels in insulators, which are less surely assigned, HSE06 gave a value for 7, and was 0.54 eV off on average (8% of the insulator's calculated gap), mostly too low. That missed our marks, but beat predicting no change between like cases. Against 36 measured valence offsets at insulators, HSE06 was 0.73 eV off on average (36% of their size), mostly too low. That missed our marks, but beat predicting no change between like cases. HSE06's isotropic hyperfine couplings were a median of 22% from 9 measured ones. That missed our marks, but beat predicting no change between like cases. For SiO₂ on Si(001) (model 3), the HSE06 barrier for holes from Si into amorphous SiO₂, as a mean over its interfaces, is 0.69 eV (15%) under the median of 4 laboratories' measurements. For SiO₂ on Si(001) (model 3), the HSE06 barrier for electrons from the valence edge of Si into amorphous SiO₂, as a mean over its interfaces, is 0.55 eV (13%) under the median of 2 laboratories' measurements. On SiO₂ on Si(001) (model 3): The disorder of so small a cell leaves a built-in field of about 0.5 V/nm in the film, in HSE06, which shifts its levels with depth."], "members": [{"member": "at a depth of -0.3 Å (O208, which was bonded to two Si)", "note": "At mid-gap HSE06 has the charge 0 when bare, and +1 with the passivant. With the passivant: In charge −1 the atoms ended in different forms in HSE06 and r²SCAN, so part of their difference is one of structure.", "HSE06": 4.61, "HISS": 4.87, "r²SCAN": 4.75}, {"member": "at a depth of 0.4 Å (O203, which was bonded to two Si)", "note": "In HSE06's charge 0 the passivant has left the defect's own atoms, and bonds to Si125. In HSE06's charge −1 the passivant has left the defect's own atoms, and bonds to Si125. With the passivant: In HSE06's charge 0 and −1 the defect's rebonding has left Si103 short of a bond, about 4 Å away and 0.9 Å into the Si from interface 1, Si(001) under SiO₂. In charge 0 an unpaired electron is centred there. A carrier on such an atom counts as staying at the defect, but the place given and the model of the images don't follow it there. ", "HSE06": 4.44, "HISS": 4.63, "r²SCAN": 4.75}, {"member": "at a depth of 1.8 Å (O200, which was bonded to two Si)", "note": "At mid-gap HSE06 has the charge 0 when bare, and +1 with the passivant. Bare: In charge 0 the atoms ended in different forms in HSE06 and r²SCAN, so part of their difference is one of structure.", "HSE06": 4.47, "HISS": 4.68, "r²SCAN": 4.71}, {"member": "at a depth of 5.6 Å (O153, which was bonded to two Si)", "note": "At mid-gap HSE06 has the charge 0 when bare, and +1 with the passivant. Bare: In HSE06 these atoms have left their sites in the clean stack, by up to 1.8 Å: in charge +2, Si118, Si137, O152 and O188; in charge +1, Si137. The energies and levels of such a charge include that rearrangement.", "HSE06": 4.83, "HISS": 5.23, "r²SCAN": 4.91}], "agreement": {"margin": 0.05, "all methods": {"on_each_member's_sign": {"agree": 4, "disagree": 0}, "on_each_pair's_order": {"agree": 3, "disagree": 0, "too_close_to_tell": 3}}, "HISS against HSE06": {"on_each_member's_sign": {"agree": 4, "disagree": 0}, "on_each_pair's_order": {"agree": 5, "disagree": 0, "too_close_to_tell": 1}, "mean_difference": 0.265, "mean_absolute_difference_as_percent_of_the_mean_size": 5.8, "mean_absolute_difference_in_changes_between_members_as_percent_of_their_mean_size": 51.9}, "r²SCAN against HSE06": {"on_each_member's_sign": {"agree": 4, "disagree": 0}, "on_each_pair's_order": {"agree": 3, "disagree": 0, "too_close_to_tell": 3}, "mean_difference": 0.192, "mean_absolute_difference_as_percent_of_the_mean_size": 4.2, "mean_absolute_difference_in_changes_between_members_as_percent_of_their_mean_size": 60.3}}}, {"quantity": "the energy that passivation takes up, in eV, with atoms exchanged with their elements and the Fermi level at mid-gap in Si", "methods_and_checks": ["Plane-wave PAW DFT, with waves that fade out about a cutoff of 510 eV and end at 561, the one k-point (¼, ¼, ¼) and 0.01 eV of Gaussian smearing. The meta-GGA r²SCAN and the screened hybrid HSE06 each relaxed all the atoms, at a fixed lattice. The learned potential PET-MAD proposed the forms. Each defect is in its lowest held charge, and a group such as OH is whole unless a note says otherwise. A layer's band edges are calculated apart, in the same functional on a k-mesh, and lined up by the potential at its inner atoms. They are the bulk material's, and lack a thin layer's confinement, though a monolayer's are those of the lone sheet. A crystal's have r²SCAN's shift from spin–orbit coupling, which nothing else has, and a glass's lie in the tails of its bands. Against 10 measured activation energies of H₂'s reaction with dangling bonds and of the H's loss, with zero-point terms, HSE06 was 0.35 eV off on average (16% of their size). That missed our marks, but beat predicting no change between like cases. The others' mean misses were: HISS 0.36 eV (17%), r²SCAN 0.39 eV (18%). At the Si and Ge of a channel, its barriers counted from H₂ in the gas were on average 0.33 eV too low (21%), and its energies to free an H atom 0.48 eV too high (18%). Some of the measured barriers count from H₂ dissolved in the oxide, which could move that first error by 0.1 eV (6%) either way. Those are all in Si, SiGe, SiC or SiO₂, and no other material's, passivant's or step's energy was checked. r²SCAN's anharmonic X–H stretches were on average 2.6% from 12 measured ones, some of them on free surfaces. That failed our check, as it did no better between like cases than predicting no change. Against 10 measured levels of dangling bonds at Si and SiC under SiO₂, HSE06 was 0.58 eV off on average (28% of the gap). That failed our check, as it did no better between like cases than predicting no change. On Si its +1/0 levels were on average 0.31 eV too low (28%), and its 0/−1 levels 0.13 eV too high (12%). On SiC those of a C adatom over a second-layer C, which may not be the measured centre, were 2.01 eV too high (62%). Against 46 measured levels of main-group defects in bulk crystals, placed in the middle of such stacks' channels, HSE06 gave a value for 43, and was 0.13 eV off on average (7% of the gap). That missed our marks, but beat predicting no change between like cases. Against 24 measured levels of transition metals placed likewise, HSE06 was 0.18 eV off on average (13% of the gap). That passed our check. Against 9 measured levels in insulators, which are less surely assigned, HSE06 gave a value for 7, and was 0.54 eV off on average (8% of the insulator's calculated gap), mostly too low. That missed our marks, but beat predicting no change between like cases. Against 36 measured valence offsets at insulators, HSE06 was 0.73 eV off on average (36% of their size), mostly too low. That missed our marks, but beat predicting no change between like cases. HSE06's isotropic hyperfine couplings were a median of 22% from 9 measured ones. That missed our marks, but beat predicting no change between like cases. For SiO₂ on Si(001) (model 3), the HSE06 barrier for holes from Si into amorphous SiO₂, as a mean over its interfaces, is 0.69 eV (15%) under the median of 4 laboratories' measurements. For SiO₂ on Si(001) (model 3), the HSE06 barrier for electrons from the valence edge of Si into amorphous SiO₂, as a mean over its interfaces, is 0.55 eV (13%) under the median of 2 laboratories' measurements. On SiO₂ on Si(001) (model 3): The disorder of so small a cell leaves a built-in field of about 0.5 V/nm in the film, in HSE06, which shifts its levels with depth."], "members": [{"member": "at a depth of -0.3 Å (O208, which was bonded to two Si)", "note": "At mid-gap HSE06 has the charge 0 when bare, and +1 with the passivant. With the passivant: In charge −1 the atoms ended in different forms in HSE06 and r²SCAN, so part of their difference is one of structure.", "HSE06": -3.83, "HISS": -4.22, "r²SCAN": -3.89}, {"member": "at a depth of 0.4 Å (O203, which was bonded to two Si)", "note": "In HSE06's charge 0 the passivant has left the defect's own atoms, and bonds to Si125. In HSE06's charge −1 the passivant has left the defect's own atoms, and bonds to Si125. With the passivant: In HSE06's charge 0 and −1 the defect's rebonding has left Si103 short of a bond, about 4 Å away and 0.9 Å into the Si from interface 1, Si(001) under SiO₂. In charge 0 an unpaired electron is centred there. A carrier on such an atom counts as staying at the defect, but the place given and the model of the images don't follow it there. ", "HSE06": -3.66, "HISS": -3.98, "r²SCAN": -3.9}, {"member": "at a depth of 1.8 Å (O200, which was bonded to two Si)", "note": "At mid-gap HSE06 has the charge 0 when bare, and +1 with the passivant. Bare: In charge 0 the atoms ended in different forms in HSE06 and r²SCAN, so part of their difference is one of structure.", "HSE06": -3.69, "HISS": -4.03, "r²SCAN": -3.85}, {"member": "at a depth of 5.6 Å (O153, which was bonded to two Si)", "note": "At mid-gap HSE06 has the charge 0 when bare, and +1 with the passivant. Bare: In HSE06 these atoms have left their sites in the clean stack, by up to 1.8 Å: in charge +2, Si118, Si137, O152 and O188; in charge +1, Si137. The energies and levels of such a charge include that rearrangement.", "HSE06": -4.05, "HISS": -4.58, "r²SCAN": -4.05}], "agreement": {"margin": 0.05, "all methods": {"on_each_member's_sign": {"agree": 4, "disagree": 0}, "on_each_pair's_order": {"agree": 3, "disagree": 0, "too_close_to_tell": 3}}, "HISS against HSE06": {"on_each_member's_sign": {"agree": 4, "disagree": 0}, "on_each_pair's_order": {"agree": 5, "disagree": 0, "too_close_to_tell": 1}, "mean_difference": -0.395, "mean_absolute_difference_as_percent_of_the_mean_size": 10.4, "mean_absolute_difference_in_changes_between_members_as_percent_of_their_mean_size": 51.9}, "r²SCAN against HSE06": {"on_each_member's_sign": {"agree": 4, "disagree": 0}, "on_each_pair's_order": {"agree": 3, "disagree": 0, "too_close_to_tell": 3}, "mean_difference": -0.115, "mean_absolute_difference_as_percent_of_the_mean_size": 3.0, "mean_absolute_difference_in_changes_between_members_as_percent_of_their_mean_size": 62.6}}}, {"quantity": "the level +1/0 with the passivant, in eV over the valence edge of Si", "methods_and_checks": ["Plane-wave PAW DFT, with waves that fade out about a cutoff of 510 eV and end at 561, the one k-point (¼, ¼, ¼) and 0.01 eV of Gaussian smearing. The meta-GGA r²SCAN and the screened hybrid HSE06 each relaxed all the atoms, at a fixed lattice. The learned potential PET-MAD proposed the forms. Each defect is in its lowest held charge, and a group such as OH is whole unless a note says otherwise. A layer's band edges are calculated apart, in the same functional on a k-mesh, and lined up by the potential at its inner atoms. They are the bulk material's, and lack a thin layer's confinement, though a monolayer's are those of the lone sheet. A crystal's have r²SCAN's shift from spin–orbit coupling, which nothing else has, and a glass's lie in the tails of its bands. Against 10 measured activation energies of H₂'s reaction with dangling bonds and of the H's loss, with zero-point terms, HSE06 was 0.35 eV off on average (16% of their size). That missed our marks, but beat predicting no change between like cases. The others' mean misses were: HISS 0.36 eV (17%), r²SCAN 0.39 eV (18%). At the Si and Ge of a channel, its barriers counted from H₂ in the gas were on average 0.33 eV too low (21%), and its energies to free an H atom 0.48 eV too high (18%). Some of the measured barriers count from H₂ dissolved in the oxide, which could move that first error by 0.1 eV (6%) either way. Those are all in Si, SiGe, SiC or SiO₂, and no other material's, passivant's or step's energy was checked. r²SCAN's anharmonic X–H stretches were on average 2.6% from 12 measured ones, some of them on free surfaces. That failed our check, as it did no better between like cases than predicting no change. Against 10 measured levels of dangling bonds at Si and SiC under SiO₂, HSE06 was 0.58 eV off on average (28% of the gap). That failed our check, as it did no better between like cases than predicting no change. On Si its +1/0 levels were on average 0.31 eV too low (28%), and its 0/−1 levels 0.13 eV too high (12%). On SiC those of a C adatom over a second-layer C, which may not be the measured centre, were 2.01 eV too high (62%). Against 46 measured levels of main-group defects in bulk crystals, placed in the middle of such stacks' channels, HSE06 gave a value for 43, and was 0.13 eV off on average (7% of the gap). That missed our marks, but beat predicting no change between like cases. Against 24 measured levels of transition metals placed likewise, HSE06 was 0.18 eV off on average (13% of the gap). That passed our check. Against 9 measured levels in insulators, which are less surely assigned, HSE06 gave a value for 7, and was 0.54 eV off on average (8% of the insulator's calculated gap), mostly too low. That missed our marks, but beat predicting no change between like cases. Against 36 measured valence offsets at insulators, HSE06 was 0.73 eV off on average (36% of their size), mostly too low. That missed our marks, but beat predicting no change between like cases. HSE06's isotropic hyperfine couplings were a median of 22% from 9 measured ones. That missed our marks, but beat predicting no change between like cases. For SiO₂ on Si(001) (model 3), the HSE06 barrier for holes from Si into amorphous SiO₂, as a mean over its interfaces, is 0.69 eV (15%) under the median of 4 laboratories' measurements. For SiO₂ on Si(001) (model 3), the HSE06 barrier for electrons from the valence edge of Si into amorphous SiO₂, as a mean over its interfaces, is 0.55 eV (13%) under the median of 2 laboratories' measurements. On SiO₂ on Si(001) (model 3): The disorder of so small a cell leaves a built-in field of about 0.5 V/nm in the film, in HSE06, which shifts its levels with depth."], "members": [{"member": "at a depth of -0.3 Å (O208, which was bonded to two Si)", "note": "In HSE06 these two charges are never the lowest together. With the passivant: In charge −1 the atoms ended in different forms in HSE06 and r²SCAN, so part of their difference is one of structure.", "HSE06": 1.01, "HISS": 1.23, "TASK": 0.68, "r²SCAN": 0.69}, {"member": "at a depth of 0.4 Å (O203, which was bonded to two Si)", "note": "In HSE06's charge 0 the passivant has left the defect's own atoms, and bonds to Si125. In HSE06's charge −1 the passivant has left the defect's own atoms, and bonds to Si125. With the passivant: In HSE06's charge 0 and −1 the defect's rebonding has left Si103 short of a bond, about 4 Å away and 0.9 Å into the Si from interface 1, Si(001) under SiO₂. In charge 0 an unpaired electron is centred there. A carrier on such an atom counts as staying at the defect, but the place given and the model of the images don't follow it there. ", "HSE06": 0.45, "HISS": 0.66, "TASK": -0.17, "r²SCAN": 0.13}, {"member": "at a depth of 1.8 Å (O200, which was bonded to two Si)", "note": "Bare: In charge 0 the atoms ended in different forms in HSE06 and r²SCAN, so part of their difference is one of structure.", "HSE06": 0.81, "HISS": 0.96, "TASK": 0.47, "r²SCAN": 0.47}, {"member": "at a depth of 5.6 Å (O153, which was bonded to two Si)", "note": "Bare: In HSE06 these atoms have left their sites in the clean stack, by up to 1.8 Å: in charge +2, Si118, Si137, O152 and O188; in charge +1, Si137. The energies and levels of such a charge include that rearrangement.", "HSE06": 1.01, "HISS": 1.19, "TASK": 1.01, "r²SCAN": 0.7}], "agreement": {"margin": 0.05, "HISS against HSE06": {"on_each_member's_sign": {"agree": 4, "disagree": 0}, "on_each_pair's_order": {"agree": 5, "disagree": 0, "too_close_to_tell": 1}, "mean_difference": 0.19, "mean_absolute_difference_as_percent_of_the_mean_size": 23.2, "mean_absolute_difference_in_changes_between_members_as_percent_of_their_mean_size": 12.8}, "TASK against HSE06": {"on_each_member's_sign": {"agree": 3, "disagree": 1}, "on_each_pair's_order": {"agree": 5, "disagree": 0, "too_close_to_tell": 1}, "mean_difference": -0.323, "mean_absolute_difference_as_percent_of_the_mean_size": 39.3, "mean_absolute_difference_in_changes_between_members_as_percent_of_their_mean_size": 99.5}, "r²SCAN against HSE06": {"on_each_member's_sign": {"agree": 4, "disagree": 0}, "on_each_pair's_order": {"agree": 5, "disagree": 0, "too_close_to_tell": 1}, "mean_difference": -0.323, "mean_absolute_difference_as_percent_of_the_mean_size": 39.3, "mean_absolute_difference_in_changes_between_members_as_percent_of_their_mean_size": 4.8}}}, {"quantity": "the level 0/−1 with the passivant, in eV over the valence edge of Si", "methods_and_checks": ["Plane-wave PAW DFT, with waves that fade out about a cutoff of 510 eV and end at 561, the one k-point (¼, ¼, ¼) and 0.01 eV of Gaussian smearing. The meta-GGA r²SCAN and the screened hybrid HSE06 each relaxed all the atoms, at a fixed lattice. The learned potential PET-MAD proposed the forms. Each defect is in its lowest held charge, and a group such as OH is whole unless a note says otherwise. A layer's band edges are calculated apart, in the same functional on a k-mesh, and lined up by the potential at its inner atoms. They are the bulk material's, and lack a thin layer's confinement, though a monolayer's are those of the lone sheet. A crystal's have r²SCAN's shift from spin–orbit coupling, which nothing else has, and a glass's lie in the tails of its bands. Against 10 measured activation energies of H₂'s reaction with dangling bonds and of the H's loss, with zero-point terms, HSE06 was 0.35 eV off on average (16% of their size). That missed our marks, but beat predicting no change between like cases. The others' mean misses were: HISS 0.36 eV (17%), r²SCAN 0.39 eV (18%). At the Si and Ge of a channel, its barriers counted from H₂ in the gas were on average 0.33 eV too low (21%), and its energies to free an H atom 0.48 eV too high (18%). Some of the measured barriers count from H₂ dissolved in the oxide, which could move that first error by 0.1 eV (6%) either way. Those are all in Si, SiGe, SiC or SiO₂, and no other material's, passivant's or step's energy was checked. r²SCAN's anharmonic X–H stretches were on average 2.6% from 12 measured ones, some of them on free surfaces. That failed our check, as it did no better between like cases than predicting no change. Against 10 measured levels of dangling bonds at Si and SiC under SiO₂, HSE06 was 0.58 eV off on average (28% of the gap). That failed our check, as it did no better between like cases than predicting no change. On Si its +1/0 levels were on average 0.31 eV too low (28%), and its 0/−1 levels 0.13 eV too high (12%). On SiC those of a C adatom over a second-layer C, which may not be the measured centre, were 2.01 eV too high (62%). Against 46 measured levels of main-group defects in bulk crystals, placed in the middle of such stacks' channels, HSE06 gave a value for 43, and was 0.13 eV off on average (7% of the gap). That missed our marks, but beat predicting no change between like cases. Against 24 measured levels of transition metals placed likewise, HSE06 was 0.18 eV off on average (13% of the gap). That passed our check. Against 9 measured levels in insulators, which are less surely assigned, HSE06 gave a value for 7, and was 0.54 eV off on average (8% of the insulator's calculated gap), mostly too low. That missed our marks, but beat predicting no change between like cases. Against 36 measured valence offsets at insulators, HSE06 was 0.73 eV off on average (36% of their size), mostly too low. That missed our marks, but beat predicting no change between like cases. HSE06's isotropic hyperfine couplings were a median of 22% from 9 measured ones. That missed our marks, but beat predicting no change between like cases. For SiO₂ on Si(001) (model 3), the HSE06 barrier for holes from Si into amorphous SiO₂, as a mean over its interfaces, is 0.69 eV (15%) under the median of 4 laboratories' measurements. For SiO₂ on Si(001) (model 3), the HSE06 barrier for electrons from the valence edge of Si into amorphous SiO₂, as a mean over its interfaces, is 0.55 eV (13%) under the median of 2 laboratories' measurements. On SiO₂ on Si(001) (model 3): The disorder of so small a cell leaves a built-in field of about 0.5 V/nm in the film, in HSE06, which shifts its levels with depth."], "members": [{"member": "at a depth of -0.3 Å (O208, which was bonded to two Si)", "note": "In HSE06 these two charges are never the lowest together. With the passivant: In charge −1 the atoms ended in different forms in HSE06 and r²SCAN, so part of their difference is one of structure.", "HSE06": 0.91, "HISS": 1.31, "TASK": 0.71, "r²SCAN": 0.67}, {"member": "at a depth of 0.4 Å (O203, which was bonded to two Si)", "note": "In HSE06's charge 0 the passivant has left the defect's own atoms, and bonds to Si125. In HSE06's charge −1 the passivant has left the defect's own atoms, and bonds to Si125. With the passivant: In HSE06's charge 0 and −1 the defect's rebonding has left Si103 short of a bond, about 4 Å away and 0.9 Å into the Si from interface 1, Si(001) under SiO₂. In charge 0 an unpaired electron is centred there. A carrier on such an atom counts as staying at the defect, but the place given and the model of the images don't follow it there. ", "HSE06": 1.09, "HISS": 1.42, "TASK": 0.9, "r²SCAN": 0.83}, {"member": "at a depth of 1.8 Å (O200, which was bonded to two Si)", "note": "Bare: In charge 0 the atoms ended in different forms in HSE06 and r²SCAN, so part of their difference is one of structure.", "HSE06": 1.07, "HISS": 1.41, "TASK": 0.9, "r²SCAN": 0.8}, {"member": "at a depth of 5.6 Å (O153, which was bonded to two Si)", "note": "Bare: In HSE06 these atoms have left their sites in the clean stack, by up to 1.8 Å: in charge +2, Si118, Si137, O152 and O188; in charge +1, Si137. The energies and levels of such a charge include that rearrangement.", "HSE06": 1.58, "HISS": 2.12, "TASK": 1.13, "r²SCAN": 1.2}], "agreement": {"margin": 0.05, "HISS against HSE06": {"on_each_member's_sign": {"agree": 4, "disagree": 0}, "on_each_pair's_order": {"agree": 5, "disagree": 0, "too_close_to_tell": 1}, "mean_difference": 0.402, "mean_absolute_difference_as_percent_of_the_mean_size": 34.6, "mean_absolute_difference_in_changes_between_members_as_percent_of_their_mean_size": 34.0}, "TASK against HSE06": {"on_each_member's_sign": {"agree": 4, "disagree": 0}, "on_each_pair's_order": {"agree": 5, "disagree": 0, "too_close_to_tell": 1}, "mean_difference": -0.253, "mean_absolute_difference_as_percent_of_the_mean_size": 21.7, "mean_absolute_difference_in_changes_between_members_as_percent_of_their_mean_size": 41.9}, "r²SCAN against HSE06": {"on_each_member's_sign": {"agree": 4, "disagree": 0}, "on_each_pair's_order": {"agree": 5, "disagree": 0, "too_close_to_tell": 1}, "mean_difference": -0.288, "mean_absolute_difference_as_percent_of_the_mean_size": 24.7, "mean_absolute_difference_in_changes_between_members_as_percent_of_their_mean_size": 21.2}}}]}